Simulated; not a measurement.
{"subject": "A step of wet etching: the Si–N bond of SiCl(OH)₂–NHSiH₃, attacked in water by F⁻, with 3 further water molecules", "context": "The cluster is a free molecule that stands for one site of nitride with leftover Cl, with no lattice to hold it. The etchant is met in ammonium fluoride and buffered HF. Clusters and etchants are crossed systematically, so this needn't be a workable etch, and one step's rate isn't a film's etch rate.", "cluster_smiles": "O[Si:1](O)(Cl)[NH:2][SiH3]", "etchant_smiles": "[F-:3]", "numbered_atoms": "1 is the centre, 2 leaves it, and 3 or an atom like it attacks. Protons on N, O, S and halogens are free to move, so the names are of the starting forms.", "total_charge": -1, "method": {"search": "A learned potential (OrbMol-v2), with a correction for the solvent that we fitted to DFT, searched at random for the complexes, intermediates and saddles, with protons passing directly or by way of the other molecules. It kept only paths on which the named etchant breaks the named bond, though a water may bind the centre too, and which leave the cluster's other bonds whole. So an attack by another of the molecules, on another bond or on a capping group may be faster. Most of that search ran on a quicker network that we taught to copy the potential, which then refined the lowest. All structures are closed shells, so no path by way of radicals, or of the solid's own electrons and holes, was searched.", "structures_and_vibrations": "B3LYP-D4 in PySCF, in a C-PCM continuum of water with SMD's radii (but at least 2 Å for metals), then converged the lowest candidates, followed each saddle downhill to both its ends by relaxations in short steps, and gave the vibrations, by differences of its forces. Its basis is def2-SVP on H to F, and def2-TZVP on heavier atoms without the main groups' f functions, with diffuse functions on N, chalcogens and halogens. Every structure, vibration and energy here is from DFT or beyond. ", "energies": "Final energies are single points by PySCF, in the def2-TZVPD basis with density fitting, in SMD's continuum of water at 25 °C, with SMD18's radii for Br and I and at least 2 Å for each metal. Elements past Kr have def2's scalar-relativistic core potentials, and there is no other relativity, no spin–orbit coupling and no counterpoise correction. The second continuum is C-PCM, with 1.2 times the van der Waals radii (1.32 Å for H, and at least 2.4 Å for metals) and no surface tensions. The values in a vacuum are on the same structures. There most ions with two or more negative charges don't bind their last electrons, which only the basis holds in. CCSD(T) is a composite estimate of its basis limit in a vacuum, with ωB97M-V's solvation energy added: Hartree–Fock in quadruple zeta, MP2's correlation extrapolated from triple and quadruple zeta (both by PySCF), and Psi4's DLPNO-CCSD(T) less its local MP2 in triple zeta, with its normal cut-offs, but for a tight one on pairs and looser ones on triples. The bases are jun-cc-pV(n+d)Z for H, B to F and Al to Cl, cc-pwCVnZ for the d block, and aug-cc-pwCVnZ less its highest diffuse shell for the heavier p block, with core potentials from Cu on. The d block's outer cores and the heavier p block's d shells are correlated, and other cores are frozen. On 14 small reactions of ours, the local approximation was 0.014 eV (0.6% of their mean size) from canonical CCSD(T) on average, and at most 0.04 eV (3%), and bound every complex a little too weakly.", "charges_and_bond_orders": "Charges, Wiberg's bond orders (both in intrinsic atomic orbitals) and frontier levels are ωB97M-V's in SMD. Atoms are numbered by their lines in that point's own structure, and angles are in degrees.", "free_energies": "A free energy adds to each method's energy the zero-point and thermal terms of a rigid rotor and harmonic oscillator, with Grimme's free-rotor entropy for soft modes, at 1 mol/L. Each state is the lowest arrangement that was found for it, with no symmetry number or entropy of conformers, so values are for one bond. Changes of conformer and of hydrogen bonds, the moves of protons away from an intermediate's centre or within the reactants' and products' complexes, and a metal's uptake of water are all taken to be fast.", "barriers_and_rates": "The barrier is the largest rise in free energy along the path, from the separate reactants, their complex, or any intermediate that is reached before that rise's top. B3LYP-D4, with estimated thermal terms, judges which minima off the path are so reached. But where such a minimum seemed deep enough to raise the barrier, and its way in lay within about 30 kJ/mol of that top, ωB97M-V at 25 °C settles it for all methods. Every method's barrier is along the path that is lowest by ωB97M-V, which needn't be its own lowest. Rates are Eyring's, with no tunnelling or recrossing. The continuum is that of pure water at 25 °C at every temperature, which is a rough stand-in for a hot or concentrated bath, and its own entropy is counted in the energy. Bringing molecules together costs a gas's entropy here, so a barrier from the separate reactants probably grows too fast with temperature, by roughly 15 kJ/mol in 100 K, and these rates give no reliable activation energy."}, "known_errors": "These calculations missed their check against measurements, in every method. On 31 measured rates of molecules in water, ωB97M-V's barriers are 13 kJ/mol (17%) off on average, which is over a hundredfold in rate. It orders 49 of 53 clearly different pairs of molecules' rates rightly, but its differences are about as far off as the measured ones are large. Against 19 etch rates of Si, Ge and their compounds, each taken as one site's barrier, it's 27 kJ/mol (30%) off, and orders only 16 of 21 clear pairs rightly, so it doesn't predict selectivities. Its 22 activation energies are 30 kJ/mol (51%) too low on average. No molecule tested an oxidation, fluoride's attack on Si, or any bond of Si or Ge but Si–O, and nothing tested HfO₂, ZrO₂, a low-k film or any III–V compound but AlN. For Si–N bonds, ωB97M-V's barriers are 38 kJ/mol (40%) too low on average against six etch rates of silicon nitride, and they wrongly make it faster than silica in dilute HF. In our own tests, three new searches in place of the one, with an earlier and less thorough way of following them up, moved 102 barriers by 4 kJ/mol (6%) on average, 13 of them by over 10, and by at most 26. Converging and vibrating the structures again in a triple-zeta basis on every atom moved 21 smaller cases' barriers by 1.2 kJ/mol (1.4%) on average, and by at most 4. The forces leave out the grid's response. Adding it, on a finer grid, moved 34 structures' free energies by 0.3 kJ/mol on average (0.4% of a typical barrier), and by at most 3.", "separate_reactants": {"about": "The zero of every level is the cluster alone at 1 mol/L, and the etchant together with its waters at 1 mol/L, each in the continuum.", "cluster": {"centre": "Si2", "centre's_charge": 1.75, "centre's_neighbours": [{"atoms": "Si2–N5", "group": "NH(Si), which leaves", "length_ang": 1.688, "bond_order": 0.81, "charge": -1.21, "hydrogen_bonds_accepted": 0}, {"atoms": "Si2–O1", "group": "OH", "length_ang": 1.632, "bond_order": 0.75, "charge": -0.9, "hydrogen_bonds_accepted": 0, "angle_from_the_leaving_atom": 106}, {"atoms": "Si2–O3", "group": "OH", "length_ang": 1.631, "bond_order": 0.77, "charge": -0.9, "hydrogen_bonds_accepted": 0, "angle_from_the_leaving_atom": 108}, {"atoms": "Si2–Cl4", "group": "Cl", "length_ang": 2.092, "bond_order": 0.81, "charge": -0.4, "hydrogen_bonds_accepted": 0, "angle_from_the_leaving_atom": 114}], "highest_filled_eV": -10.104, "lowest_empty_eV": 0.615}, "etchant_with_its_waters": {"molecules": "F⁻ + 3 H₂O", "highest_filled_eV": -11.043, "imaginary_modes_counted_as_real_per_cm": ["44i"]}}, "mechanism": "associative: the centre takes a new group, and the bond breaks afterwards", "lowest_path_found": [{"point": "the reactants' complex", "molecules": "Si₂H₆NO₂Cl + F⁻ + 3 H₂O", "free_energy_at_25_C_kJ_per_mol": {"ωB97M-V": 11.8, "PBE0-D3(BJ)": 6.1, "r²SCAN-D4": 0.8, "LC-ωPBE-D3(BJ)": 16.4, "CCSD(T)": 15.9, "ωB97M-V in C-PCM": 3.3}, "energy_without_thermal_terms_by_ωB97M-V_kJ_per_mol": -63.5, "centre": "Si2", "centre's_charge": 1.73, "centre's_neighbours": [{"atoms": "Si2–N5", "group": "NH(Si), which leaves", "length_ang": 1.698, "bond_order": 0.8, "charge": -1.2, "hydrogen_bonds_accepted": 0}, {"atoms": "Si2–O1", "group": "OH", "length_ang": 1.615, "bond_order": 0.81, "charge": -0.95, "hydrogen_bonds_accepted": 0, "angle_from_the_leaving_atom": 107}, {"atoms": "Si2–O3", "group": "OH", "length_ang": 1.622, "bond_order": 0.8, "charge": -0.94, "hydrogen_bonds_accepted": 0, "angle_from_the_leaving_atom": 110}, {"atoms": "Si2–Cl4", "group": "Cl", "length_ang": 2.123, "bond_order": 0.75, "charge": -0.43, "hydrogen_bonds_accepted": 0, "angle_from_the_leaving_atom": 110}]}, {"point": "saddle 1", "what": "Between the two ends of its descents, Si2–F7 forms.", "unstable_mode_per_cm": "124i", "that_mode_mostly_changes": ["Si2–F7"], "free_energy_at_25_C_kJ_per_mol": {"ωB97M-V": 23.6, "PBE0-D3(BJ)": 30.1, "r²SCAN-D4": 21.3, "LC-ωPBE-D3(BJ)": 33.2, "CCSD(T)": 30.7, "ωB97M-V in C-PCM": 21.8}, "energy_without_thermal_terms_by_ωB97M-V_kJ_per_mol": -50.4, "centre": "Si2", "centre's_charge": 1.73, "centre's_neighbours": [{"atoms": "Si2–N5", "group": "NH(Si), which leaves", "length_ang": 1.706, "bond_order": 0.79, "charge": -1.19, "hydrogen_bonds_accepted": 0}, {"atoms": "Si2–O1", "group": "OH", "length_ang": 1.631, "bond_order": 0.77, "charge": -0.94, "hydrogen_bonds_accepted": 0, "angle_from_the_leaving_atom": 118}, {"atoms": "Si2–O3", "group": "OH", "length_ang": 1.649, "bond_order": 0.74, "charge": -0.91, "hydrogen_bonds_accepted": 0, "angle_from_the_leaving_atom": 120}, {"atoms": "Si2–Cl4", "group": "Cl", "length_ang": 2.146, "bond_order": 0.73, "charge": -0.46, "hydrogen_bonds_accepted": 0, "angle_from_the_leaving_atom": 101}, {"atoms": "Si2–F7", "group": "F", "length_ang": 2.388, "bond_order": 0.13, "charge": -0.65, "hydrogen_bonds_accepted": 2, "angle_from_the_leaving_atom": 78}]}, {"point": "intermediate 1", "what": "an adduct", "molecules": "Si₂H₆NO₂ClF⁻ + 3 H₂O", "free_energy_at_25_C_kJ_per_mol": {"ωB97M-V": -16.6, "PBE0-D3(BJ)": -8.7, "r²SCAN-D4": -16.9, "LC-ωPBE-D3(BJ)": -2.1, "CCSD(T)": -15.7, "ωB97M-V in C-PCM": -26.5}, "energy_without_thermal_terms_by_ωB97M-V_kJ_per_mol": -96.8, "centre": "Si2", "centre's_charge": 1.79, "centre's_neighbours": [{"atoms": "Si2–N5", "group": "NH(Si), which leaves", "length_ang": 1.714, "bond_order": 0.79, "charge": -1.19, "hydrogen_bonds_accepted": 0}, {"atoms": "Si2–O1", "group": "OH", "length_ang": 1.675, "bond_order": 0.69, "charge": -0.88, "hydrogen_bonds_accepted": 1, "angle_from_the_leaving_atom": 121}, {"atoms": "Si2–O3", "group": "OH", "length_ang": 1.671, "bond_order": 0.7, "charge": -0.89, "hydrogen_bonds_accepted": 1, "angle_from_the_leaving_atom": 122}, {"atoms": "Si2–Cl4", "group": "Cl", "length_ang": 2.441, "bond_order": 0.45, "charge": -0.64, "hydrogen_bonds_accepted": 0, "angle_from_the_leaving_atom": 89}, {"atoms": "Si2–F7", "group": "F", "length_ang": 1.704, "bond_order": 0.48, "charge": -0.61, "hydrogen_bonds_accepted": 1, "angle_from_the_leaving_atom": 93}]}, {"point": "saddle 2", "what": "Between the two ends of its descents, H18 moves from O8 to N5.", "unstable_mode_per_cm": "880i", "that_mode_mostly_changes": ["O8–H18", "N5–H18"], "free_energy_at_25_C_kJ_per_mol": {"ωB97M-V": 60.5, "PBE0-D3(BJ)": 55.7, "r²SCAN-D4": 44.6, "LC-ωPBE-D3(BJ)": 64.4, "CCSD(T)": 64.5, "ωB97M-V in C-PCM": 53.3}, "energy_without_thermal_terms_by_ωB97M-V_kJ_per_mol": -18.4, "centre": "Si2", "centre's_charge": 1.74, "centre's_neighbours": [{"atoms": "Si2–N5", "group": "NH₂(Si), which leaves", "length_ang": 1.9, "bond_order": 0.51, "charge": -1.03, "hydrogen_bonds_accepted": 0}, {"atoms": "Si2–O1", "group": "OH", "length_ang": 1.684, "bond_order": 0.67, "charge": -0.88, "hydrogen_bonds_accepted": 1, "angle_from_the_leaving_atom": 86}, {"atoms": "Si2–O3", "group": "OH", "length_ang": 1.651, "bond_order": 0.75, "charge": -0.93, "hydrogen_bonds_accepted": 0, "angle_from_the_leaving_atom": 95}, {"atoms": "Si2–Cl4", "group": "Cl", "length_ang": 2.176, "bond_order": 0.71, "charge": -0.46, "hydrogen_bonds_accepted": 0, "angle_from_the_leaving_atom": 90}, {"atoms": "Si2–F7", "group": "F", "length_ang": 1.704, "bond_order": 0.51, "charge": -0.65, "hydrogen_bonds_accepted": 0, "angle_from_the_leaving_atom": 174}], "other_changing_bonds": [{"atoms": "N5–H18", "length_ang": 1.227, "bond_order": 0.5}, {"atoms": "O8–H18", "length_ang": 1.31, "bond_order": 0.35}]}, {"point": "intermediate 2", "what": "an adduct", "molecules": "Si₂H₇NO₂ClF + OH⁻ + 2 H₂O", "free_energy_at_25_C_kJ_per_mol": {"ωB97M-V": 52.8, "PBE0-D3(BJ)": 50.6, "r²SCAN-D4": 39.6, "LC-ωPBE-D3(BJ)": 60.5, "CCSD(T)": 56.7, "ωB97M-V in C-PCM": 43.5}, "energy_without_thermal_terms_by_ωB97M-V_kJ_per_mol": -29.8, "centre": "Si2", "centre's_charge": 1.8, "centre's_neighbours": [{"atoms": "Si2–N5", "group": "NH₂(Si), which leaves", "length_ang": 1.918, "bond_order": 0.48, "charge": -0.97, "hydrogen_bonds_accepted": 0}, {"atoms": "Si2–O1", "group": "OH", "length_ang": 1.629, "bond_order": 0.79, "charge": -0.93, "hydrogen_bonds_accepted": 0, "angle_from_the_leaving_atom": 96}, {"atoms": "Si2–O3", "group": "OH", "length_ang": 1.663, "bond_order": 0.7, "charge": -0.88, "hydrogen_bonds_accepted": 1, "angle_from_the_leaving_atom": 88}, {"atoms": "Si2–Cl4", "group": "Cl", "length_ang": 2.337, "bond_order": 0.56, "charge": -0.58, "hydrogen_bonds_accepted": 0, "angle_from_the_leaving_atom": 174}, {"atoms": "Si2–F7", "group": "F", "length_ang": 1.634, "bond_order": 0.58, "charge": -0.6, "hydrogen_bonds_accepted": 0, "angle_from_the_leaving_atom": 89}]}, {"point": "saddle 3", "what": "Between the two ends of its descents, Si2–N5 breaks.", "unstable_mode_per_cm": "151i", "that_mode_mostly_changes": ["Si2–N5"], "free_energy_at_25_C_kJ_per_mol": {"ωB97M-V": 62.1, "PBE0-D3(BJ)": 61.4, "r²SCAN-D4": 45.8, "LC-ωPBE-D3(BJ)": 72.8, "CCSD(T)": 69.3, "ωB97M-V in C-PCM": 51.1}, "energy_without_thermal_terms_by_ωB97M-V_kJ_per_mol": -13.6, "centre": "Si2", "centre's_charge": 1.79, "centre's_neighbours": [{"atoms": "Si2–N5", "group": "NH₂(Si), which leaves", "length_ang": 2.45, "bond_order": 0.21, "charge": -0.99, "hydrogen_bonds_accepted": 0}, {"atoms": "Si2–O1", "group": "OH", "length_ang": 1.616, "bond_order": 0.8, "charge": -0.94, "hydrogen_bonds_accepted": 0, "angle_from_the_leaving_atom": 85}, {"atoms": "Si2–O3", "group": "OH", "length_ang": 1.616, "bond_order": 0.81, "charge": -0.94, "hydrogen_bonds_accepted": 0, "angle_from_the_leaving_atom": 86}, {"atoms": "Si2–Cl4", "group": "Cl", "length_ang": 2.157, "bond_order": 0.73, "charge": -0.47, "hydrogen_bonds_accepted": 0, "angle_from_the_leaving_atom": 172}, {"atoms": "Si2–F7", "group": "F", "length_ang": 1.624, "bond_order": 0.59, "charge": -0.59, "hydrogen_bonds_accepted": 0, "angle_from_the_leaving_atom": 78}]}, {"point": "the products' complex", "molecules": "SiH₃O₃ClF⁻ + SiH₅N + 2 H₂O", "free_energy_at_25_C_kJ_per_mol": {"ωB97M-V": -35.0, "PBE0-D3(BJ)": -27.2, "r²SCAN-D4": -37.4, "LC-ωPBE-D3(BJ)": -19.0, "CCSD(T)": -34.7, "ωB97M-V in C-PCM": -46.1}, "energy_without_thermal_terms_by_ωB97M-V_kJ_per_mol": -114.7, "centre": "Si2", "centre's_charge": 1.86, "centre's_neighbours": [{"atoms": "Si2–N5", "group": "NH₂(Si), which leaves", "length_ang": 5.071, "bond_order": 0, "charge": -1.01, "hydrogen_bonds_accepted": 1}, {"atoms": "Si2–O1", "group": "OH", "length_ang": 1.666, "bond_order": 0.7, "charge": -0.89, "hydrogen_bonds_accepted": 1}, {"atoms": "Si2–O3", "group": "OH", "length_ang": 1.666, "bond_order": 0.7, "charge": -0.89, "hydrogen_bonds_accepted": 1}, {"atoms": "Si2–Cl4", "group": "Cl", "length_ang": 2.449, "bond_order": 0.43, "charge": -0.63, "hydrogen_bonds_accepted": 1}, {"atoms": "Si2–F7", "group": "F", "length_ang": 1.682, "bond_order": 0.52, "charge": -0.64, "hydrogen_bonds_accepted": 0}, {"atoms": "Si2–O9", "group": "OH", "length_ang": 1.655, "bond_order": 0.74, "charge": -0.91, "hydrogen_bonds_accepted": 0}]}], "barrier": {"at_25_C_kJ_per_mol": {"ωB97M-V": 78.7, "PBE0-D3(BJ)": 70.1, "r²SCAN-D4": 62.8, "LC-ωPBE-D3(BJ)": 74.9, "CCSD(T)": 85.1, "ωB97M-V in C-PCM": 79.8}, "range_over_the_methods_kJ_per_mol": 22.3, "that_range_as_percent_of_ωB97M-V's_barrier": 28, "by_ωB97M-V_it_runs": "from intermediate 1 to saddle 3", "its_parts_by_ωB97M-V_kJ_per_mol": {"energy_in_a_vacuum": 102.1, "the_continuum": -18.9, "zero_point_energy": -8.7, "thermal_enthalpy": -4.4, "minus_T_times_entropy": 8.6}, "the_same_rise_by_the_structures'_B3LYP-D4_kJ_per_mol": 68.8}, "rates": [{"celsius": 25, "barrier_by_ωB97M-V_kJ_per_mol": 78.7, "log10_of_the_rate_per_second_with_1_mol_per_L_of_etchant": {"ωB97M-V": -1.0, "PBE0-D3(BJ)": 0.5, "r²SCAN-D4": 1.8, "LC-ωPBE-D3(BJ)": -0.3, "CCSD(T)": -2.1, "ωB97M-V in C-PCM": -1.2}, "log10_of_the_dilute_rate_constant_from_the_separate_reactants_by_ωB97M-V_L_per_mol_s": 1.9}, {"celsius": 80, "barrier_by_ωB97M-V_kJ_per_mol": 80.2, "log10_of_the_rate_per_second_with_1_mol_per_L_of_etchant": {"ωB97M-V": 1.0, "PBE0-D3(BJ)": 1.9, "r²SCAN-D4": 3.4, "LC-ωPBE-D3(BJ)": 0.2, "CCSD(T)": 0.1, "ωB97M-V in C-PCM": 0.8}}], "net_reaction": {"about": "That bond's reaction with the neutral reagent, between separate molecules in the continuum with no explicit water, each at 1 mol/L but for water, which is pure. Against eight measured equilibria, ωB97M-V's net reactions are 28 kJ/mol (109%) too favourable for the four in which HF replaces a borate's OH, and 6 (47%) off on average for the rest. Against the NBS tables (Wagman et al., J. Phys. Chem. Ref. Data 11, Suppl. 2, 1982), ωB97M-V in SMD hydrates a lone HF 14 kJ/mol (43%) too weakly, and a water 4 kJ/mol (16%) too strongly, which by itself makes the side with HF too high.", "smiles": "F + O[Si](O)(Cl)N[SiH3] >> N[SiH3] + O[Si](O)(F)Cl", "free_energy_at_25_C_kJ_per_mol": {"ωB97M-V": -61.2, "PBE0-D3(BJ)": -57.0, "r²SCAN-D4": -66.9, "LC-ωPBE-D3(BJ)": -55.8, "CCSD(T)": -60.9, "ωB97M-V in C-PCM": -62.5}, "energy_without_thermal_terms_by_ωB97M-V_kJ_per_mol": -55.2}, "other_saddles_or_held_points": {"about": "These are the structures' own B3LYP-D4 energies, with no thermal terms, above the reactants' complex. None is on the paths above.", "list": [{"between": ["the products' complex", "an adduct"], "is_a_saddle": true, "energy_kJ_per_mol": 38.0, "changing_bonds_ang": ["Si–Cl 2.43", "Si–N 2.57"]}, {"between": ["the products' complex", "a side reaction's product"], "is_a_saddle": true, "energy_kJ_per_mol": 41.1, "changing_bonds_ang": ["Si–Cl 2.20", "Si–N 2.44"]}, {"between": ["intermediate 2", "an adduct"], "is_a_saddle": true, "energy_kJ_per_mol": 61.0, "changing_bonds_ang": ["O–H 1.20", "O–H 1.22"]}, {"between": ["an adduct", "an adduct"], "is_a_saddle": true, "energy_kJ_per_mol": 69.6, "changing_bonds_ang": ["Si–F 2.54"]}, {"between": ["an adduct", "a side reaction's product"], "is_a_saddle": true, "energy_kJ_per_mol": 84.7, "changing_bonds_ang": ["Si–N 2.11", "O–H 1.33", "F–H 1.12", "O–H 1.24", "O–H 1.11"]}, {"between": ["the reactants' complex", "an adduct"], "is_a_saddle": true, "energy_kJ_per_mol": 91.3, "changing_bonds_ang": ["Si–O 2.30"]}, {"between": ["the products' complex", "intermediate 1"], "is_a_saddle": true, "energy_kJ_per_mol": 93.4, "changing_bonds_ang": ["Si–N 1.95", "N–H 1.20", "O–H 1.33"]}]}, "starts_in_the_search": 28876, "series": ["Si(OH)₂R–NHSiH₃, in which what changes is the group R on the centre", "SiCl(OH)₂–NHSiH₃ with each etchant"], "structures_ang": {"the separate cluster": ["O 1.765 0.213 0.268", "Si 0.550 0.442 -0.798", "O 0.817 -0.125 -2.304", "Cl 0.283 2.509 -0.977", "N -0.790 -0.360 -0.156", "Si -1.158 -0.735 1.505", "H 2.536 0.800 0.277", "H 1.335 0.393 -2.939", "H -1.511 -0.622 -0.831", "H -2.620 -0.955 1.602", "H -0.752 0.394 2.377", "H -0.455 -1.956 1.975"], "the reactants' complex": ["O 1.050 0.173 0.562", "Si 0.055 -1.094 0.450", "O -1.527 -0.772 0.294", "Cl 0.598 -2.172 -1.296", "N 0.321 -2.058 1.822", "Si 1.622 -1.982 2.971", "F 1.040 1.989 -1.143", "O 0.029 0.730 -3.199", "O -1.244 3.119 -0.570", "O -2.309 0.807 -1.682", "H 1.064 0.912 -0.144", "H -1.849 -0.211 -0.476", "H -0.345 -2.818 1.970", "H 1.494 -3.161 3.860", "H 1.571 -0.748 3.795", "H 2.945 -2.014 2.296", "H 0.473 1.218 -2.451", "H 0.346 -0.183 -3.111", "H -0.339 2.740 -0.746", "H -1.322 3.150 0.395", "H -2.095 1.673 -1.259", "H -1.578 0.703 -2.337"], "saddle 1": ["O 2.220 -0.585 -0.646", "Si 0.881 -1.460 -0.968", "O 0.647 -2.686 0.109", "Cl 1.534 -2.668 -2.617", "N -0.453 -0.660 -1.668", "Si -1.665 0.372 -0.979", "F -0.075 -0.323 0.901", "O 0.855 1.900 1.817", "O -1.711 -1.260 2.737", "O 2.125 2.107 -0.572", "H 2.155 0.408 -0.657", "H 0.313 -2.335 0.952", "H -0.579 -0.844 -2.663", "H -2.528 0.711 -2.152", "H -2.569 -0.272 0.004", "H -1.181 1.670 -0.453", "H 0.104 2.496 1.953", "H 0.455 1.039 1.506", "H -1.116 -0.894 2.034", "H -2.568 -1.359 2.298", "H 1.506 2.460 -1.229", "H 1.650 2.182 0.295"], "intermediate 1": ["O 1.116 -0.477 0.789", "Si 0.460 0.374 -0.496", "O -0.863 1.329 -0.135", "Cl 1.844 2.241 0.252", "N 1.253 0.446 -2.014", "Si 0.944 -0.541 -3.403", "F -0.542 -0.915 -0.986", "O -2.085 0.424 2.268", "O -2.190 -2.101 1.036", "O 0.501 0.321 3.365", "H 0.808 -1.397 0.827", "H -0.615 2.230 0.123", "H 1.981 1.149 -2.115", "H 1.885 -0.096 -4.463", "H -0.441 -0.396 -3.921", "H 1.177 -1.987 -3.153", "H -1.250 0.408 2.789", "H -1.797 0.805 1.412", "H -2.206 -1.266 1.557", "H -1.668 -1.857 0.251", "H 0.832 0.104 2.462", "H 0.854 1.203 3.556"], "saddle 2": ["O 0.628 1.852 0.640", "Si -0.658 1.555 -0.407", "O -0.501 0.920 -1.923", "Cl -2.692 2.055 0.185", "N -0.826 -0.125 0.465", "Si -0.730 -0.161 2.240", "F -0.516 3.132 -1.039", "O 0.917 -1.778 -0.350", "O 2.820 0.047 0.189", "O -0.505 -1.774 -2.525", "H 0.980 2.753 0.584", "H -0.551 -0.052 -2.083", "H -1.701 -0.567 0.165", "H 0.676 -0.377 2.639", "H -1.545 -1.314 2.701", "H -1.254 1.073 2.862", "H 0.878 -2.557 0.224", "H 0.028 -0.919 0.083", "H 2.192 0.764 0.405", "H 2.206 -0.710 -0.014", "H 0.051 -1.896 -3.309", "H 0.103 -1.922 -1.733"], "intermediate 2": ["O 0.555 -1.886 -1.018", "Si -0.195 -1.671 0.412", "O 0.489 -0.926 1.732", "Cl 0.669 -3.706 1.168", "N -1.016 0.006 -0.023", "Si -1.826 0.907 1.308", "F -1.683 -2.330 0.562", "O 0.651 -0.049 -2.950", "O 0.748 1.720 -1.125", "O 2.222 1.322 1.032", "H 0.545 -1.188 -1.736", "H 0.985 -1.517 2.319", "H -1.694 -0.162 -0.777", "H -2.444 -0.047 2.250", "H -2.870 1.752 0.685", "H -0.815 1.749 1.972", "H -0.300 0.696 -0.461", "H 1.512 -0.122 -3.387", "H 0.325 2.577 -1.279", "H 0.729 0.752 -2.304", "H 1.690 1.548 0.209", "H 1.723 0.576 1.412"], "saddle 3": ["O -1.350 -0.428 2.022", "Si -1.647 0.836 1.060", "O -0.552 1.977 0.726", "Cl -2.856 1.981 2.431", "N -0.551 -0.502 -0.675", "Si -0.758 0.102 -2.310", "F -2.842 0.640 -0.023", "O 2.259 -0.777 0.283", "O 1.762 1.595 -0.443", "O 0.728 -2.019 1.893", "H -0.563 -1.047 1.897", "H 0.321 1.794 0.256", "H -1.007 -1.409 -0.547", "H -0.818 1.580 -2.311", "H 0.358 -0.319 -3.196", "H -2.029 -0.443 -2.843", "H 0.438 -0.632 -0.395", "H 2.755 -1.315 -0.351", "H 2.407 2.200 -0.047", "H 2.052 0.637 -0.158", "H 1.391 -1.576 1.230", "H 0.502 -2.875 1.501"], "the products' complex": ["O 0.806 -1.695 -2.026", "Si 0.259 -2.546 -0.703", "O -1.095 -1.979 0.086", "Cl 1.507 -0.910 0.625", "N -0.161 1.791 1.891", "Si 0.692 3.217 1.384", "F -0.575 -3.695 -1.606", "O -1.891 0.726 -0.083", "O 1.215 -3.696 0.006", "O -0.185 0.972 -2.303", "H 0.528 -2.095 -2.866", "H -1.899 -2.464 -0.162", "H -0.619 1.830 2.804", "H 1.886 3.558 2.207", "H 1.143 3.005 -0.012", "H -0.250 4.361 1.449", "H -1.364 1.178 0.626", "H -1.636 -0.218 0.006", "H 1.857 -3.331 0.633", "H -0.818 0.986 -1.549", "H 0.363 0.912 1.816", "H 0.235 0.092 -2.223"]}, "run_times": ["search by a learned potential (OrbMol-v2) plus a model of solvation, 5 runs (10 to 22 atoms): 106 to 1,322 s each on 16 vCPUs (AMD EPYC, Intel Xeon).", "convergence of saddles, with the descents to their ends, by B3LYP-D4 in C-PCM water, in PySCF, 20 runs (22 atoms): 176 to 1,184 s each on 8 vCPUs (AMD EPYC, Intel Xeon).", "relaxation of the lowest candidates by B3LYP-D4 in C-PCM water, in PySCF, 7 runs (22 atoms): 223 to 362 s each on 8 vCPUs (AMD EPYC, Intel Xeon).", "vibrations by B3LYP-D4 in C-PCM water, in PySCF, 7 runs (22 atoms): 357 to 631 s each on 16 vCPUs (AMD EPYC).", "def2-TZVPD single points in PySCF, in four functionals in SMD water, and in ωB97M-V also in C-PCM and a vacuum, 13 runs (2 to 22 atoms): 11 to 819 s each on 4 vCPUs (AMD EPYC, Intel Xeon).", "relaxation of the lowest candidates by B3LYP-D4 in C-PCM water, in PySCF, 5 runs (2 to 12 atoms): 12 to 201 s each on 4 vCPUs (AMD EPYC, Intel Xeon).", "vibrations by B3LYP-D4 in C-PCM water, in PySCF, 5 runs (2 to 12 atoms): 7 to 288 s each on 4 vCPUs (AMD EPYC, Intel Xeon).", "search by a learned potential (OrbMol-v2) plus a model of solvation, 3 runs (2 to 7 atoms): 11 to 127 s each on 4 vCPUs (AMD EPYC)."]}